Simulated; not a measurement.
{"title": "Selective deposition: binding and first reactions of Ru(tmm)(CO)₃ [tricarbonyl(trimethylenemethane)ruthenium] on 4H-SiC(0001), with one H on each top Si atom", "notation": "A star marks what is bound to the surface. ·H marks a molecule or ligand that has taken up a hydrogen. tmm is trimethylenemethane and CO is carbonyl.", "series": [{"series": "Selective deposition: Ru(tmm)(CO)₃ [tricarbonyl(trimethylenemethane)ruthenium] on each surface", "what_changes": "the surface"}, {"series": "Selective deposition: each precursor on 4H-SiC(0001), with one H on each top Si atom", "what_changes": "the precursor"}], "method": {"slab": "The slab was cut from the bulk crystal, with 4 bilayers and an H-capped back. The lowest bilayer and its H are held. For this record DFT relaxed all but the 36 held atoms of the slab's 120 (Si₄₈C₄₈H₂₄), in a periodic cell of 10.65 by 10.65 Å at 120° (0.98 nm²) that is 30 Å high.", "dft": "Plane-wave PAW DFT in our DFT code, with a cutoff of 540 eV (around which the plane waves fade out), the Γ point alone, Gaussian smearing of 0.01 eV and a dipole correction. Each gas is one molecule in a box, at the same cutoff. Structures were converged on r²SCAN+rVV10's own forces, to 0.03 eV/Å unless a doubt says otherwise, by our optimiser, in which a learned potential only chooses the next point. Each energy is then a single point with a search for lower electronic states, magnetic ones included. The values in HSE06-D3(BJ), optB88-vdW, rev-vdW-DF2 and ωB97M-V are such single points on r²SCAN+rVV10's structures, and not those methods' own minima or saddles. VASP 6.6.1 repeated r²SCAN+rVV10's single points, with its own PAW datasets and a cutoff of 600 eV.", "search_for_poses": "Poses of the whole molecule were proposed by the learned potential PET-MAD-S 1.6.0 and another learned potential, from 240 starts and by brief heating. DFT relaxed 6 of the lowest. The bound state is the lowest that stayed whole, of those and of the reactions' own starts, and a lower one may exist.", "search_for_reactions": "The sorts of reaction were chosen by rule, from the molecule's groups and the face's sites. Each was searched with the potential PET-MAD (PET-MAD-S 1.6, learned from r²SCAN without spin), with D3(BJ) added, from many docked starts at a few sites of each kind and from the lowest poses, by climbing from half-made bonds and by driving them. A second search with a learned potential proposed further paths. DFT followed the likeliest paths of the likeliest sorts, going by their tops and by how firmly their products are held. A product is its own path's, and a lower one may lie at another site. A saddle has a negative curvature in DFT, and was followed down on both sides. No barrier was searched for between the gas, the bound state and a path's own start. A lower path, or another reaction altogether, may exist.", "warnings": "The optimiser's points go through the program's interface for dynamics, which can warn of a trajectory's energy whenever the search jumps to an unrelated structure. A real change of electronic state at a given structure shows against its single point, and is then listed as a doubt.", "states": "All of these are r²SCAN+rVV10's, unless a key names another method. An atom's number is its place in the cell, and a bonded neighbour is any atom within about 1.3 times the sum of the covalent radii, which at a saddle can be a mere contact. Energies count from the surface before the step, with any arriving gas far away. An imaginary wavenumber is from DFT's curvature along a direction that the optimiser's model gave, so its size is a lower limit. A slab's gap and edges are those of the whole thin slab at its k-points, surface states and underside included, so they aren't the material's own. Where a molecule has no bound empty level, its LUMO is a state of its box. The dipole is the whole cell's, and is positive where its positive end is on top. Lists of vibrations hold the other atoms still, and so can give a smaller imaginary one. Positions are those of the molecule and the atoms that hold it, with the vacuum along +z."}, "known_errors": ["This method's transition states missed our check against measurements: r²SCAN+rVV10 put 18 of 19, mostly of small molecules on silicon and metals, lower against the gas than experiments do, and was off by 0.38 eV on average (76% of their mean size, or 3.7 decades in a rate at 250 °C), and rev-vdW-DF2 by 0.30 eV (59%). A second check judged r²SCAN+rVV10's mean errors by pass marks that we fixed beforehand. Its measurements are mostly of small molecules, and its desorptions mostly of weakly bound ones, near 200 K. The 55 free-energy barriers to desorption from metals were 22% off, mostly too high, which passes, but is no better than guessing one value for all (rev-vdW-DF2 was 30% off, mostly too low, and misses). Without Au and Ag r²SCAN+rVV10's error is 32%, which would miss. The 31 on bare oxides and graphite were 18% off, which passes (rev-vdW-DF2 was 29% off, and misses). The 20 prefactors of desorption were 1.5 decades off, mostly too high, which only just passes, but is no better than guessing one value for all. The 16 free-energy barriers to a first reaction on metals were 26% off, mostly too low, which misses (rev-vdW-DF2 was 26% off, mostly too low, and misses). The 14 free-energy barriers to a layer's decomposition on metals were 51% off, mostly too high, which misses, and is no better than guessing one value for all (rev-vdW-DF2 was 50% off, and misses). The worst was four times too high, in a perfect layer that left its fragments no free site, and 3 more layers gave no value. The 10 chances that a precursor reacts at a collision were 4.2 decades off, too high in 8, which misses, and is no better than guessing one value for all (rev-vdW-DF2 was 4.0 decades off, too high in 8, and misses). About half of those references are our estimates from the dose that saturates a face, whereas the calculation is for its best site. The 12 chances that H₂ or CH₄ reacts at a collision with a metal were 1.6 decades off, too high in 12, which passes (rev-vdW-DF2 was 1.0 decades off, too high in 10, and passes). The 43 full layers' densities were 27% off, which misses. On metals the outcome was right for 42 of 43 molecules that react on heating, and 18 of 27 that leave whole, which misses. Another 5 of its slowest cases hadn't ended. No rate was checked for a precursor of Mo, Ru or Hf, on a native oxide, or for any precursor on a layer.", "In r²SCAN+rVV10, 39 bound states moved by 0.02 eV on average (1% of the binding), and by 0.2 eV at most. The tops of 34 fastest reactions moved by 0.11 eV (11% of the barrier): four were lower by 0.1 to 0.5 eV, and three were higher, the worst by 0.8 and 1.2 eV. Once a slower reaction's top fell by 0.5 eV, which made it the fastest. Both searches share their potentials and their rules for sites, so they can miss the same path.", "Outside the rates, energies are electronic ones, extrapolated to no smearing, with no zero-point, thermal or entropy terms and no spin–orbit coupling. They hold for this slab and coverage, and the slab's size wasn't varied for this case.", "The face is one ideal slab, without steps, defects or impurities other than any that its description names, and it carries one such molecule in each cell.", "These are calculated steps on ideal slabs, and no forecast of whether or where a film grows, even where the methods agree. A rule that we built on such steps called 22 of 50 published cases of selective deposition rightly (44%), where always saying “no selectivity” gets 25."], "binding": {"value": {"quantity": "adsorption energy, which is negative where it binds. With its sign turned it's the barrier to desorption, if none lies in the way of adsorption", "eV": {"r²SCAN+rVV10": -0.34, "HSE06-D3(BJ)": -0.45, "optB88-vdW": -0.46, "rev-vdW-DF2": -0.31, "ωB97M-V": -0.42, "r²SCAN+rVV10 in VASP": -0.35}, "agreement": "The slab's 5 methods with dispersion agree on the sign, and span 0.15 eV, or 44% of r²SCAN+rVV10's value."}, "relaxed_poses_above_the_lowest_in_r²SCAN+rVV10_eV": "0.00, 0.00, 0.00, 0.00, 0.02, 0.02. These are the relaxations' own energies, before any search for a lower magnetic state.", "held_by": "no bond or hydrogen bond, going by distances", "shortest_distances_Å": {"its O to the face's H": 2.75}, "states": {"the surface alone": {"bonded_neighbours_Å": {"H113": "Si89 1.49", "H118": "Si94 1.49"}, "bader_charges_e": {"H113": -0.69, "H118": -0.69}, "gap_eV": {"r²SCAN+rVV10": 2.84, "HSE06-D3(BJ)": 3.43}, "band_edges_from_the_vacuum_eV": {"r²SCAN+rVV10": {"highest_filled": -6.14, "lowest_empty": -3.3}, "HSE06-D3(BJ)": {"highest_filled": -6.51, "lowest_empty": -3.08}}, "dipole_e_Å": -1.05}, "the free molecule": {"bonded_neighbours_Å": {"Ru121": "C134 1.91, C132 1.91, C136 1.91, C123 2.08, C122 2.24, C125 2.24, C124 2.24", "C125": "H131 1.08, H130 1.08, C123 1.43, Ru121 2.24", "O135": "C134 1.14"}, "bader_charges_e": {"Ru121": 0.9, "C125": -0.15, "O135": -1.19}, "homo_lumo_gap_eV": {"r²SCAN+rVV10": 5.03, "HSE06-D3(BJ)": 5.85}}, "the bound molecule": {"bonded_neighbours_Å": {"H113": "Si89 1.49", "H118": "Si94 1.49", "Ru121": "C132 1.91, C134 1.91, C136 1.91, C123 2.08, C122 2.24, C125 2.24, C124 2.24", "C125": "H130 1.08, H131 1.08, C123 1.43, Ru121 2.24", "O135": "C134 1.14"}, "bader_charges_e": {"H113": -0.69, "H118": -0.69, "Ru121": 0.9, "C125": -0.16, "O135": -1.2, "sum over the atoms from the gas": -0.02}, "gap_eV": {"r²SCAN+rVV10": 2.84, "HSE06-D3(BJ)": 3.43}, "dipole_e_Å": -0.99}}, "vibrations": {"method": "r²SCAN+rVV10, harmonic, with imaginary wavenumbers written as negative", "moving_atoms": "C7H6O3Ru", "zero_point_energy_less_the_reactants_eV": 0.01, "wavenumbers_per_cm": [3223, 3222, 3220, 3129, 3126, 3122, 2108, 2049, 2032, 1506, 1493, 1490, 1369, 1368, 1047, 1047, 991, 968, 928, 902, 899, 826, 825, 795, 767, 568, 555, 554, 485, 485, 475, 471, 468, 440, 436, 432, 392, 351, 350, 103, 103, 95, 83, 82, 77, 34, 30, 23, 18, 12, 7]}, "positions_Å": "Si89 0.00 6.15 15.27; Si94 -5.33 3.08 15.27; H113 0.02 6.15 16.75; H118 -5.34 3.08 16.76; Ru121 -3.08 5.59 20.56; C122 -1.22 4.70 21.43; C123 -1.04 5.95 20.76; C124 -1.64 7.08 21.42; C125 -1.23 5.91 19.35; H126 -0.89 3.80 20.93; H127 -1.20 4.68 22.51; H128 -1.64 8.03 20.91; H129 -1.64 7.11 22.50; H130 -1.22 6.84 18.79; H131 -0.90 5.04 18.80; C132 -4.18 5.40 22.11; O133 -4.80 5.29 23.07; C134 -3.68 4.00 19.67; O135 -4.00 3.03 19.16; C136 -4.20 6.85 19.66; O137 -4.85 7.65 19.15"}, "reactions": [{"sort": "loss of its CO to the gas", "equation": "Ru(tmm)(CO)₃ → Ru(tmm)(CO)₂* + CO", "reacting_bonds": {"where_the_path's_search_began": "at a SiH bonded to three C", "bonds_to_break": ["Ru121–C134"], "pairs_that_the_search_drew_together": ["Ru121–H119", "Ru121–Si95"], "bonds_free_to_break_or_stay": ["Si95–H119"]}, "outcome": "Three saddles were found on the path.", "values": [{"quantity": "barrier, from the bound molecule to the highest saddle", "eV": {"r²SCAN+rVV10": 1.95, "HSE06-D3(BJ)": 1.9, "optB88-vdW": 1.79, "rev-vdW-DF2": 1.9, "ωB97M-V": 2.08, "r²SCAN+rVV10 in VASP": 1.95}, "agreement": "The slab's 5 methods with dispersion span 0.29 eV, or 15% of r²SCAN+rVV10's value."}, {"quantity": "energy of the highest saddle, from the reactants apart", "eV": {"r²SCAN+rVV10": 1.61, "HSE06-D3(BJ)": 1.45, "optB88-vdW": 1.33, "rev-vdW-DF2": 1.59, "ωB97M-V": 1.66, "r²SCAN+rVV10 in VASP": 1.6}, "agreement": "The slab's 5 methods with dispersion agree on the sign, and span 0.33 eV, or 20% of r²SCAN+rVV10's value."}, {"quantity": "reaction energy with all the products on the surface, from the reactants apart", "eV": {"r²SCAN+rVV10": 1.06, "HSE06-D3(BJ)": 0.75, "optB88-vdW": 0.78, "rev-vdW-DF2": 1.04, "ωB97M-V": 0.65, "r²SCAN+rVV10 in VASP": 1.04}, "agreement": "The slab's 5 methods with dispersion agree on the sign, and span 0.41 eV, or 39% of r²SCAN+rVV10's value."}, {"quantity": "reaction energy with the by-product in the gas, from the reactants apart", "eV": {"r²SCAN+rVV10": 1.19, "HSE06-D3(BJ)": 0.92, "optB88-vdW": 0.98, "rev-vdW-DF2": 1.18, "ωB97M-V": 0.81, "r²SCAN+rVV10 in VASP": 1.18}, "agreement": "The slab's 5 methods with dispersion agree on the sign, and span 0.38 eV, or 32% of r²SCAN+rVV10's value."}, {"quantity": "desorption energy of the by-product, which includes the surface's relaxation afterwards, with no barrier searched for", "eV": {"r²SCAN+rVV10": 0.13, "HSE06-D3(BJ)": 0.17, "optB88-vdW": 0.2, "rev-vdW-DF2": 0.14, "ωB97M-V": 0.15, "r²SCAN+rVV10 in VASP": 0.14}, "agreement": "The slab's 5 methods with dispersion agree on the sign, and span 0.07 eV, or 54% of r²SCAN+rVV10's value."}], "notes": ["Where two minima follow each other on the path, the saddle between them wasn't located. They can differ in conformation or in bonding."], "states": [{"state": "the path's start", "is": "a minimum", "energy_eV": -0.32, "lengths_Å": {"Ru121–C134": 1.91, "Ru121–H119": 4.1, "Ru121–Si95": 5.52, "Si95–H119": 1.49}, "bonded_neighbours_Å": {"Si95": "H119 1.49, C80 1.88, C79 1.88, C83 1.88", "H119": "Si95 1.49", "Ru121": "C136 1.91, C132 1.91, C134 1.91, C123 2.08, C124 2.24, C125 2.24, C122 2.25", "C134": "O135 1.14, Ru121 1.91"}, "bader_charges_e": {"Si95": 2.87, "H119": -0.69, "Ru121": 0.9, "C134": 1.0, "sum over the atoms from the gas": -0.02}, "gap_eV": {"r²SCAN+rVV10": 2.84, "HSE06-D3(BJ)": 3.43}, "dipole_e_Å": -0.97}, {"state": "saddle 1", "is": "a saddle", "energy_eV": 1.5, "lengths_Å": {"Ru121–C134": 2.09, "Ru121–H119": 2.86, "Ru121–Si95": 4.34, "Si95–H119": 1.5}, "imaginary_wavenumber_per_cm": 153, "bonded_neighbours_Å": {"Si95": "H119 1.50, C80 1.88, C79 1.88, C83 1.88", "H119": "Si95 1.50", "Ru121": "C132 1.85, C136 1.90, C134 2.09, C124 2.13, C122 2.22, C123 2.30", "C134": "O135 1.14, Ru121 2.09"}, "bader_charges_e": {"Si95": 2.86, "H119": -0.69, "Ru121": 0.82, "C134": 1.03}, "gap_eV": {"r²SCAN+rVV10": 1.58, "HSE06-D3(BJ)": 2.19}, "dipole_e_Å": -0.88, "other_bonds_since_the_reactants": "Ru121–C125 parted"}, {"state": "intermediate 1", "is": "a minimum", "energy_eV": 1.08, "lengths_Å": {"Ru121–C134": 1.95, "Ru121–H119": 1.96, "Ru121–Si95": 3.51, "Si95–H119": 1.54}, "other_bonds_since_the_reactants": "Ru121–C123 and Ru121–C125 parted"}, {"state": "saddle 2", "is": "a saddle", "energy_eV": 1.5, "lengths_Å": {"Ru121–C134": 2.09, "Ru121–H119": 2.84, "Ru121–Si95": 4.33, "Si95–H119": 1.5}, "imaginary_wavenumber_per_cm": 152, "bonded_neighbours_Å": {"Si95": "H119 1.50, C80 1.88, C79 1.88, C83 1.88", "H119": "Si95 1.50", "Ru121": "C132 1.85, C136 1.90, C134 2.09, C124 2.13, C122 2.22, C123 2.29", "C134": "O135 1.14, Ru121 2.09"}, "bader_charges_e": {"Si95": 2.86, "H119": -0.69, "Ru121": 0.82, "C134": 1.03}, "gap_eV": {"r²SCAN+rVV10": 1.58, "HSE06-D3(BJ)": 2.19}, "dipole_e_Å": -0.88, "other_bonds_since_the_reactants": "Ru121–C125 parted"}, {"state": "intermediate 2", "is": "a minimum", "energy_eV": -0.32, "lengths_Å": {"Ru121–C134": 1.91, "Ru121–H119": 4.08, "Ru121–Si95": 5.5, "Si95–H119": 1.49}}, {"state": "saddle 3", "is": "a saddle", "energy_eV": 1.61, "lengths_Å": {"Ru121–C134": 3.22, "Ru121–H119": 2.91, "Ru121–Si95": 4.36, "Si95–H119": 1.5}, "imaginary_wavenumber_per_cm": 56, "bonded_neighbours_Å": {"Si95": "H119 1.50, C79 1.88, C80 1.88, C83 1.88", "H119": "Si95 1.50", "Ru121": "C132 1.88, C136 1.89, C123 2.07, C124 2.12, C122 2.26, C125 2.28", "C134": "O135 1.13"}, "bader_charges_e": {"Si95": 2.87, "H119": -0.69, "Ru121": 0.81, "C134": 1.17}, "gap_eV": {"r²SCAN+rVV10": 2.6, "HSE06-D3(BJ)": 3.27}, "dipole_e_Å": -1.07}, {"state": "intermediate 3", "is": "a minimum", "energy_eV": 1.06, "lengths_Å": {"Ru121–C134": 4.96, "Ru121–H119": 1.89, "Ru121–Si95": 3.41, "Si95–H119": 1.55}}, {"state": "the path's end", "is": "a minimum", "energy_eV": 1.06, "lengths_Å": {"Ru121–C134": 5.43, "Ru121–H119": 1.89, "Ru121–Si95": 3.41, "Si95–H119": 1.55}, "bonded_neighbours_Å": {"Si95": "H119 1.55, C80 1.87, C79 1.87, C83 1.87", "H119": "Si95 1.55, Ru121 1.89", "Ru121": "C132 1.88, C136 1.88, C123 2.07, C124 2.15, C125 2.27, C122 2.27, H119 1.89", "C134": "O135 1.13"}, "bader_charges_e": {"Si95": 2.85, "H119": -0.66, "Ru121": 0.78, "C134": 1.21}, "gap_eV": {"r²SCAN+rVV10": 2.48, "HSE06-D3(BJ)": 3.11}, "dipole_e_Å": -1.18}, {"state": "the surface after the step", "is": "a minimum", "lengths_Å": {"Ru121–H119": 1.89, "Ru121–Si95": 3.41, "Si95–H119": 1.55}, "bonded_neighbours_Å": {"Si95": "H119 1.55, C80 1.87, C79 1.87, C83 1.87", "H119": "Si95 1.55, Ru121 1.89", "Ru121": "C136 1.88, C132 1.88, C123 2.07, C124 2.15, C125 2.27, C122 2.27, H119 1.89"}, "bader_charges_e": {"Si95": 2.85, "H119": -0.66, "Ru121": 0.78}, "gap_eV": {"r²SCAN+rVV10": 2.48, "HSE06-D3(BJ)": 3.12}, "band_edges_from_the_vacuum_eV": {"r²SCAN+rVV10": {"highest_filled": -6.06, "lowest_empty": -3.58}, "HSE06-D3(BJ)": {"highest_filled": -6.52, "lowest_empty": -3.41}}, "dipole_e_Å": -1.19}, {"state": "the leaving gas", "is": "a molecule of CO", "bonded_neighbours_Å": {"C134": "O135 1.13"}, "bader_charges_e": {"C134": 1.21}, "homo_lumo_gap_eV": {"r²SCAN+rVV10": 7.82, "HSE06-D3(BJ)": 9.19}}], "vibrations_at_its_top": {"method": "r²SCAN+rVV10, harmonic, with imaginary wavenumbers written as negative", "moving_atoms": "C7H6O3Ru", "zero_point_energy_less_the_reactants_eV": -0.06, "wavenumbers_per_cm": [3217, 3215, 3209, 3122, 3117, 3113, 2153, 2049, 1995, 1504, 1501, 1485, 1383, 1353, 1050, 1041, 1016, 966, 959, 898, 858, 840, 800, 766, 740, 578, 562, 509, 503, 488, 473, 466, 435, 411, 340, 296, 214, 143, 114, 106, 100, 86, 73, 54, 53, 36, 31, 19, 16, 10, -65]}, "positions_Å": {"saddle 3": "C79 4.44 4.61 14.65; C80 4.44 7.69 14.66; C83 7.10 6.15 14.67; Si95 5.32 6.15 15.28; H119 5.28 6.13 16.78; Ru121 4.42 5.67 19.52; C122 3.82 3.49 19.44; C123 4.52 3.91 20.60; C124 3.79 4.88 21.39; C125 5.90 4.22 20.48; H126 4.35 2.92 18.68; H127 2.76 3.33 19.49; H128 4.28 5.34 22.24; H129 2.71 4.77 21.47; H130 6.43 4.63 21.33; H131 6.50 3.69 19.75; C132 2.73 6.33 19.07; O133 1.62 6.65 18.98; C134 7.53 6.22 18.85; O135 8.36 6.38 19.60; C136 5.08 7.33 20.16; O137 5.42 8.31 20.64", "the surface after the step": "C79 4.44 4.61 14.67; C80 4.44 7.69 14.68; C83 7.10 6.15 14.67; Si95 5.32 6.15 15.27; H119 5.39 6.10 16.81; Ru121 5.10 6.27 18.67; C122 6.10 4.30 19.21; C123 6.54 5.45 19.92; C124 5.53 6.03 20.77; C125 7.31 6.41 19.21; H126 6.73 3.89 18.44; H127 5.43 3.60 19.70; H128 5.75 6.96 21.28; H129 4.84 5.37 21.28; H130 7.58 7.34 19.70; H131 7.98 6.07 18.43; C132 3.31 5.74 18.85; O133 2.23 5.45 19.13; C136 4.67 8.10 18.84; O137 4.39 9.18 19.13"}}, {"sort": "addition of the face's Si–H to its tmm ligand and its Ru", "equation": "Si–H* + Ru(tmm)(CO)₃ → Si–Ru(CO)₃(tmm·H)*", "reacting_bonds": {"where_the_path's_search_began": "at a SiH bonded to three C, with that group's own hydrogen", "bonds_to_form": ["H119–C122", "Ru121–Si95"], "bonds_to_break": ["Si95–H119"], "bonds_free_to_break_or_stay": ["Ru121–C122"]}, "outcome": "Two saddles were found on the path.", "values": [{"quantity": "barrier, from the bound molecule to the highest saddle", "eV": {"r²SCAN+rVV10": 2.13, "HSE06-D3(BJ)": 1.96, "optB88-vdW": 2.08, "rev-vdW-DF2": 2.08, "ωB97M-V": 2.08, "r²SCAN+rVV10 in VASP": 2.14}, "agreement": "The slab's 5 methods with dispersion span 0.17 eV, or 8% of r²SCAN+rVV10's value."}, {"quantity": "energy of the highest saddle, from the reactants apart", "eV": {"r²SCAN+rVV10": 1.8, "HSE06-D3(BJ)": 1.5, "optB88-vdW": 1.62, "rev-vdW-DF2": 1.76, "ωB97M-V": 1.66, "r²SCAN+rVV10 in VASP": 1.79}, "agreement": "The slab's 5 methods with dispersion agree on the sign, and span 0.30 eV, or 17% of r²SCAN+rVV10's value."}, {"quantity": "reaction energy with all the products on the surface, from the reactants apart", "eV": {"r²SCAN+rVV10": -0.01, "HSE06-D3(BJ)": -0.28, "optB88-vdW": -0.11, "rev-vdW-DF2": 0.07, "ωB97M-V": -0.24, "r²SCAN+rVV10 in VASP": -0.02}, "agreement": "The slab's 5 methods with dispersion disagree on the sign, and span 0.35 eV."}], "states": [{"state": "saddle 2", "is": "a saddle", "energy_eV": 1.8, "lengths_Å": {"H119–C122": 1.77, "Ru121–Si95": 2.72, "Si95–H119": 2.32, "Ru121–C122": 2.25}, "angles_deg": {"Si95–H119–C122": 167, "Ru121–C122–H119": 46, "H119–Si95–Ru121": 37, "C122–Ru121–Si95": 109}, "imaginary_wavenumber_per_cm": 741, "bonded_neighbours_Å": {"Si95": "C80 1.92, C83 1.93, C79 1.93, Ru121 2.72", "H119": "Ru121 1.64", "Ru121": "H119 1.64, C134 1.93, C132 1.95, C136 1.95, C125 2.23, C122 2.25, Si95 2.72", "C122": "H127 1.09, H126 1.09, C123 1.49, Ru121 2.25"}, "bader_charges_e": {"Si95": 2.1, "H119": -0.07, "Ru121": 0.71, "C122": -0.14, "sum over the atoms from the gas": 0.08}, "gap_eV": {"r²SCAN+rVV10": 2.47, "HSE06-D3(BJ)": 3.03}, "dipole_e_Å": -0.91, "other_bonds_since_the_reactants": "Ru121–C123 and Ru121–C124 parted"}, {"state": "the path's end", "is": "a minimum", "energy_eV": -0.01, "lengths_Å": {"H119–C122": 1.09, "Ru121–Si95": 2.7, "Si95–H119": 4.84, "Ru121–C122": 3.34}, "bonded_neighbours_Å": {"Si95": "C80 1.93, C83 1.94, C79 1.94, Ru121 2.70", "H119": "C122 1.09", "Ru121": "C136 1.87, C132 1.93, C134 1.94, C125 2.27, C123 2.31, C124 2.39, Si95 2.70", "C122": "H126 1.09, H119 1.09, H127 1.09, C123 1.50"}, "bader_charges_e": {"Si95": 2.02, "H119": 0.03, "Ru121": 0.69, "C122": 0.04, "sum over the atoms from the gas": 0.08}, "gap_eV": {"r²SCAN+rVV10": 2.81, "HSE06-D3(BJ)": 3.4}, "dipole_e_Å": -0.53}]}], "rates": {"about": "Rates are by transition-state theory, from each named method's energies on r²SCAN+rVV10's structures, with a value for each temperature. The spread is the range of the methods' logarithms. rev-vdW-DF2 and optB88-vdW are close kin, so their agreement shows little. Gases are ideal, with their translation, rigid rotation, symmetry number and spin. Calculated vibrations are r²SCAN+rVV10's harmonic ones, of the whole molecule and of the surface's light atoms that it engages. A small imaginary one counts as real, and any under 50 cm⁻¹ is raised to that. Estimated vibrations come from a rule of ours, which turns a gas's rigid motions into soft vibrations and is fitted to calculated ones, so their prefactors are only typical ones. On 919 calculated states, most of them outside that fit, it misses the free energy's thermal part by 12% on average (about 13-fold in a rate at 280 °C), and by far more with bulky ligands, so it's shifted to match a like calculated state where there is one. Every site is taken to cover 0.2 nm², to match the calculated one, to ignore its neighbours and to trap each molecule that strikes it while it's empty. Desorption follows from that by detailed balance. “At once” marks a constant over kT/h, about 10¹³ s⁻¹, where this theory fails and no spread is given. A reaction's rate is how fast an unreacted site is converted for good, if that were its only reaction. A product can fall back until its by-product leaves, or until a further step uses it up, which is assumed to take a second. Only the time that a site spends unreacted is counted, so a rate can exceed that step's. The rate includes the wait for a molecule, so it can't exceed the collisions, and methods that all reach that limit may still differ on the barrier. Tunnelling, other conformers and a weakly bound molecule's free gliding are left out, so the spread isn't the whole error. These are single steps on an ideal face, and not rates of growth.", "celsius": [150, 250, 350, 450], "gas_pressure_Pa": 10, "log10_collisions_with_a_site_per_second": [4.2, 4.2, 4.1, 4.1], "the_whole_molecule": {"vibrations": "calculated", "entropy_of_adsorption_J_per_mol_K_at_250_C_and_1_bar": -168, "desorption": {"log10_rate_constant_per_second": {"r²SCAN+rVV10": ["at once", "at once", "at once", "at once"], "rev-vdW-DF2": ["at once", "at once", "at once", "at once"], "optB88-vdW": [12.6, "at once", "at once", "at once"], "HSE06-D3(BJ)": [12.6, "at once", "at once", "at once"], "ωB97M-V": ["at once", "at once", "at once", "at once"]}}, "log10_share_of_sites_taken_if_it_did_not_react": {"r²SCAN+rVV10": [-9.8, -10.4, -10.7, -11.0], "rev-vdW-DF2": [-10.1, -10.6, -10.9, -11.2], "optB88-vdW": [-8.3, -9.2, -9.8, -10.1], "HSE06-D3(BJ)": [-8.4, -9.3, -9.8, -10.2], "ωB97M-V": [-8.8, -9.6, -10.1, -10.4], "spread": [1.8, 1.4, 1.1, 1.1]}}, "reactions": [{"equation": "Ru(tmm)(CO)₃ → Ru(tmm)(CO)₂* + CO", "vibrations": "calculated", "over_its_transition_state_from_the_bound_molecule": {"log10_prefactor_per_second_at_250_C": 14.1, "arrhenius_activation_energy_eV_at_250_C": {"r²SCAN+rVV10": 1.93, "rev-vdW-DF2": 1.88, "optB88-vdW": 1.77, "HSE06-D3(BJ)": 1.88, "ωB97M-V": 2.06}, "log10_rate_constant_per_second": {"r²SCAN+rVV10": [-8.9, -4.5, -1.5, 0.6], "rev-vdW-DF2": [-8.4, -4.1, -1.2, 0.9], "optB88-vdW": [-7.1, -3.0, -0.3, 1.7], "HSE06-D3(BJ)": [-8.4, -4.1, -1.2, 0.9], "ωB97M-V": [-10.4, -5.8, -2.6, -0.3], "spread": [3.3, 2.8, 2.3, 2.0]}}, "log10_reverse_rate_constant_per_second": {"r²SCAN+rVV10": [4.9, 6.2, 7.1, 7.7], "rev-vdW-DF2": [5.0, 6.3, 7.1, 7.8], "optB88-vdW": [4.9, 6.2, 7.1, 7.7], "HSE06-D3(BJ)": [3.1, 4.8, 5.9, 6.7], "ωB97M-V": [-0.5, 1.8, 3.4, 4.6], "spread": [5.5, 4.5, 3.7, 3.2]}, "desorption_of_its_by_product": {"log10_prefactor_per_second_at_250_C": 13.3, "arrhenius_activation_energy_eV_at_250_C": {"r²SCAN+rVV10": 0.04, "rev-vdW-DF2": 0.05, "optB88-vdW": 0.11, "HSE06-D3(BJ)": 0.08, "ωB97M-V": 0.06}, "log10_rate_constant_per_second": {"r²SCAN+rVV10": [12.8, 12.9, 12.9, 13.0], "rev-vdW-DF2": [12.7, 12.8, 12.9, 12.9], "optB88-vdW": [12.0, 12.2, 12.4, 12.5], "HSE06-D3(BJ)": [12.3, 12.5, 12.6, 12.7], "ωB97M-V": [12.5, 12.7, 12.8, 12.8], "spread": [0.8, 0.7, 0.5, 0.5]}}, "log10_chance_that_a_colliding_molecule_reacts_before_it_leaves": {"r²SCAN+rVV10": [-22.9, -19.1, -16.4, -14.5], "rev-vdW-DF2": [-22.7, -18.9, -16.2, -14.3], "optB88-vdW": [-19.6, -16.4, -14.2, -12.5], "HSE06-D3(BJ)": [-21.0, -17.5, -15.1, -13.3], "ωB97M-V": [-23.5, -19.5, -16.8, -14.8], "spread": [3.9, 3.1, 2.6, 2.3]}, "log10_rate_per_site_per_second_if_it_were_the_only_reaction": {"r²SCAN+rVV10": [-18.7, -14.9, -12.3, -10.4], "rev-vdW-DF2": [-18.4, -14.7, -12.1, -10.2], "optB88-vdW": [-15.4, -12.2, -10.0, -8.4], "HSE06-D3(BJ)": [-16.8, -13.3, -11.0, -9.2], "ωB97M-V": [-19.3, -15.4, -12.7, -10.7], "spread": [3.9, 3.2, 2.7, 2.3]}}, {"equation": "Si–H* + Ru(tmm)(CO)₃ → Si–Ru(CO)₃(tmm·H)*", "note": "By r²SCAN+rVV10 at 450 °C its product mostly falls back, so its rate rests on the assumed further step, and would be higher if that is quicker.", "vibrations": "calculated and estimated", "over_its_transition_state_from_the_bound_molecule": {"log10_prefactor_per_second_at_250_C": 12.5, "log10_rate_constant_per_second": {"r²SCAN+rVV10": [-12.4, -7.7, -4.4, -2.1], "rev-vdW-DF2": [-11.7, -7.1, -4.0, -1.7], "optB88-vdW": [-11.8, -7.2, -4.0, -1.7], "HSE06-D3(BJ)": [-10.3, -6.0, -3.0, -0.8], "ωB97M-V": [-11.7, -7.1, -4.0, -1.7], "spread": [2.1, 1.7, 1.4, 1.3]}}, "log10_rate_per_site_per_second_if_it_were_the_only_reaction": {"r²SCAN+rVV10": [-22.2, -18.0, -15.2, -13.8], "rev-vdW-DF2": [-21.8, -17.7, -15.0, -14.2], "optB88-vdW": [-20.2, -16.4, -13.8, -13.0], "HSE06-D3(BJ)": [-18.7, -15.2, -12.8, -11.9], "ωB97M-V": [-20.6, -16.7, -14.1, -12.4], "spread": [3.5, 2.8, 2.4, 2.3]}}]}, "notes_on_the_results": {"doubts": ["It ends on a hexagonally stacked bilayer, which is one of this polytype's two sorts of terrace."]}, "run_times": ["relaxations with a learned potential, and not DFT, 2 runs (137 atoms): 2 to 43 s each on one shared H100.", "anneals by molecular dynamics, and relaxations with a learned potential, and not DFT, 4 runs (135 to 137 atoms): 46 to 79 s each on one shared H100.", "search for poses with the learned potential PET-MAD-S 1.6.0 and D3 (137 atoms): 1,383 s on 16 vCPUs (AMD EPYC).", "r²SCAN+rVV10 relaxation in our DFT code, with the learned potential PET-MAD choosing the steps, 16 runs (120 to 137 atoms): 28 to 91 s each on 16 vCPUs (AMD EPYC, Intel Xeon).", "r²SCAN+rVV10 single point in our DFT code, with a search for lower electronic states, 34 runs (120 to 137 atoms): 44 to 341 s each on 16 vCPUs (AMD EPYC, Intel Xeon).", "r²SCAN+rVV10 relaxation of a molecule in our DFT code, with the learned potential PET-MAD choosing the steps, 3 runs (2 to 17 atoms): 18 to 42 s each on 8 vCPUs (AMD EPYC).", "r²SCAN+rVV10 single point of a molecule in our DFT code, with a search for lower electronic states, 3 runs (2 to 17 atoms): 21 to 45 s each on 8 vCPUs (AMD EPYC).", "search for the step's paths with the learned potential PET-MAD and D3(BJ), 2 runs (137 atoms): 3,362 to 3,917 s each on 16 vCPUs (AMD EPYC, Intel Xeon).", "first guesses at the step's saddles with the learned potential PET-MAD and D3(BJ), 2 runs (137 atoms): 454 to 824 s each on 16 vCPUs (AMD EPYC).", "searches for saddles and their ends with a learned potential, and not DFT, 6 runs (137 atoms): 24 to 373 s each on one shared H100.", "checks of the proposed structures with the learned potential PET-MAD and D3(BJ), 2 runs (137 atoms): 122 to 189 s each on 8 vCPUs (AMD EPYC).", "r²SCAN+rVV10 search for saddles and their ends in our DFT code, with the learned potential PET-MAD choosing the steps, 3 runs (137 atoms): 391 to 4,308 s each on 32 vCPUs (AMD EPYC).", "r²SCAN+rVV10 search for saddles and their ends in our DFT code, with the learned potential PET-MAD choosing the steps, 6 runs (137 atoms): 807 to 3,492 s each on 16 vCPUs (AMD EPYC, Intel Xeon).", "rev-vdW-DF2 single point of a molecule in our DFT code, with a search for lower electronic states, 3 runs (2 to 17 atoms): 25 to 59 s each on 8 vCPUs (AMD EPYC, Intel Xeon).", "optB88-vdW single point of a molecule in our DFT code, with a search for lower electronic states, 3 runs (2 to 17 atoms): 20 to 38 s each on 8 vCPUs (AMD EPYC, Intel Xeon).", "HSE06-D3(BJ) single point of a molecule in our DFT code, with a search for lower electronic states (17 atoms): 16 s on one H200.", "ωB97M-V single point of a molecule in our DFT code, with a search for lower electronic states (17 atoms): 24 s on one H200.", "rev-vdW-DF2 single point in our DFT code, with a search for lower electronic states, 2 runs (120 to 137 atoms): 25 to 85 s each on 16 vCPUs (AMD EPYC, Intel Xeon).", "optB88-vdW single point in our DFT code, with a search for lower electronic states, 2 runs (120 to 137 atoms): 31 to 131 s each on 16 vCPUs (AMD EPYC, Intel Xeon).", "HSE06-D3(BJ) single point in our DFT code, with a search for lower electronic states, 2 runs (120 to 137 atoms): 176 to 450 s each on 16 vCPUs (Intel Xeon).", "ωB97M-V single point in our DFT code, with a search for lower electronic states, 2 runs (120 to 137 atoms): 873 to 1,149 s each on 16 vCPUs (Intel Xeon).", "rev-vdW-DF2 single points on 4 structures in our DFT code, with a search for lower electronic states (137 atoms): 238 s on 16 vCPUs (AMD EPYC).", "optB88-vdW single points on 4 structures in our DFT code, with a search for lower electronic states (137 atoms): 275 s on 16 vCPUs (AMD EPYC).", "HSE06-D3(BJ) single points on 4 structures in our DFT code, with a search for lower electronic states (137 atoms): 715 s on 16 vCPUs (AMD EPYC).", "ωB97M-V single points on 4 structures in our DFT code, with a search for lower electronic states (137 atoms): 6,014 s on 16 vCPUs (Intel Xeon).", "HSE06-D3(BJ) single point of a molecule in our DFT code, with a search for lower electronic states, 2 runs (2 atoms): 24 to 51 s each on 8 vCPUs (Intel Xeon).", "ωB97M-V single point of a molecule in our DFT code, with a search for lower electronic states, 2 runs (2 atoms): 70 to 84 s each on 8 vCPUs (Intel Xeon).", "rev-vdW-DF2 single points on 6 structures in our DFT code, with a search for lower electronic states (137 atoms): 361 s on 16 vCPUs (AMD EPYC).", "optB88-vdW single points on 6 structures in our DFT code, with a search for lower electronic states (137 atoms): 288 s on 16 vCPUs (AMD EPYC).", "HSE06-D3(BJ) single points on 6 structures in our DFT code, with a search for lower electronic states (137 atoms): 1,525 s on 16 vCPUs (AMD EPYC).", "ωB97M-V single points on 6 structures in our DFT code, with a search for lower electronic states (137 atoms): 5,112 s on 16 vCPUs (AMD EPYC).", "rev-vdW-DF2 single points on 7 structures in our DFT code, with a search for lower electronic states (137 atoms): 922 s on 16 vCPUs (Intel Xeon).", "optB88-vdW single points on 7 structures in our DFT code, with a search for lower electronic states (137 atoms): 1,084 s on 16 vCPUs (Intel Xeon).", "HSE06-D3(BJ) single points on 7 structures in our DFT code, with a search for lower electronic states (137 atoms): 2,391 s on 16 vCPUs (Intel Xeon).", "ωB97M-V single points on 7 structures in our DFT code, with a search for lower electronic states (137 atoms): 11,745 s on 16 vCPUs (Intel Xeon).", "r²SCAN+rVV10 force constants by finite differences in our DFT code, 12 runs (120 to 137 atoms): 76 to 1,365 s each on 16 vCPUs (AMD EPYC, Intel Xeon).", "r²SCAN+rVV10 force constants by finite differences in our DFT code, 2 runs (2 to 17 atoms): 62 to 810 s each on 8 vCPUs (AMD EPYC, Intel Xeon)."]}